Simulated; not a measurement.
{"formula": "TiCrP", "space_group": "P-62m", "property": "surface energy and work function", "of": {"face": "(1 0 -1 0)", "termination": "Ti, with P at 0.39 Å beneath it as cut"}, "method": {"name": "r²SCAN on a slab", "program": "dft", "known_error": "In our r²SCAN tests on four faces of Fe and Ni, work functions were 0.25 to 1.0 eV too low, and Fe's mean surface energy matched measurement; other magnets' are untested."}, "notes": ["The slab was started in the crystal's magnetic order, and no other was tried at the face.", "The surface stress is rough: in our test on one face of a metal, it went from 0.8 to 1.9 N/m with the mesh and the thickness.", "The moments are sizes, for each element's outermost atoms, however deep those lie. Each is within a sphere whose radius is about 0.4 of its atom's shortest bond, so a change in that bond at the face changes the value by that alone.", "The cut breaks 19.4 Ti–Cr (2.71 Å), 19.4 Ti–P (2.52 Å), 19.4 Ti–Ti (3.36 Å) and 9.7 Cr–P (2.42 Å) bonds per nm², for the two new faces together.", "The slab is bare and stoichiometric. A learned potential (PET-OMat) chose its cut and starting positions, from which r²SCAN relaxed it. A reconstruction may have been missed, and no other thickness was tried.", "The remaining notes are on the crystal's structure and ground state.", "r²SCAN puts the magnetic metals Cr, Fe and Co too low in energy beside many of their compounds, so one that has been made can seem unstable, most of all where that element is among its competing phases."], "caution": "The crystal's structure or ground state is in some doubt; see the notes after the results.", "values": {"surface_energy_J_per_m2": 2.26, "work_function_eV": 4.06, "tensile_surface_stress_averaged_over_directions_N_per_m": -0.5, "outer_atoms_move_out_from_slab_middle_A": {"Ti": -0.14}, "moment_within_spheres_of_topmost_atoms_μB": {"Cr": 2.65}, "their_moment_within_spheres_in_the_crystal_μB": {"Cr": 0.46}}, "structure": {"cell": {"a": 6.378, "c": 3.235}, "sites": [["Ti", "3f", 0.4048, 0, 0], ["Cr", "3g", 0.7466, 0, 0.5], ["P", "1a", 0, 0, 0], ["P", "2d", "1/3", "2/3", 0.5]], "relaxed_in": "r²SCAN", "starting_structure": "a measured one from the Crystallography Open Database", "slab": {"atoms": 18, "thickness_A": 11.0, "surface_cell": {"a": 3.23, "b": 6.38, "gamma": 90.0}}}, "ground_state": {"method": "r²SCAN", "program": "dft", "energy_above_hull_meV_per_atom": 5, "magnetic_order": "ferromagnetic"}, "notes_on_the_results": {"notes": ["The remaining notes are on the crystal's structure and ground state.", "The crystal lies 5 meV per atom above another structure of this formula, one built by analogy with a form of TiVP, in space group Pnma.", "DFT often gives a metal weak moments that the real one lacks, so this one's may not be real."]}, "run_times": {"this_property": ["The learned potential PET-OMat, first guess at the structure, which DFT may not use (9 atoms): 9 s on 4 vCPUs (Intel Xeon).", "The learned potential PET-OMat, screening and relaxations of candidate slabs, 3 runs (at most 96 atoms): from 36 s (1 face) to 3.1 min (10 faces) on 16 vCPUs (AMD EPYC), summing to 4.5 min.", "r²SCAN relaxation in a fixed cell, 3 runs (spin-polarised, cell with vacuum): from 84 s (36 atoms, 36 k-points, 6 steps) to 6.7 min (45 atoms, 36 k-points, 6 steps) on 16 vCPUs (AMD EPYC), summing to 9.8 min.", "r²SCAN single point, 6 runs (spin-polarised): from 24 s (9 atoms, 1,701 k-points) to 4.5 min (45 atoms, 64 k-points, cell with vacuum) on 16 vCPUs (AMD EPYC), summing to 9.6 min.", "Together these used 6.4 vCPU-hours.", "These runs were for 3 cuts of its faces together."]}}